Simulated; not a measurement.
{"formula": "BiMn3(BO3)4", "space_group": "C2", "property": "orbital make-up of the electronic states", "method": {"name": "r²SCAN+U (U = 1.7 eV on Mn), with Löwdin's projections of the states", "program": "our DFT code", "known_error": "In our tests on eleven compounds of Cr to Ni, VASP's U, which acts on other orbitals than our DFT code's, gave the d states 1 to 9 points more of the valence edge, in one made the lowest empty state another band's, and moved the d states' centre up by up to 0.4 eV and the anion's p down by up to 0.6 in the five where those were compared, while another choice of orbitals often changes a share by 10 to 60% of itself."}, "notes": ["Our DFT code projects the states on free atoms' orbitals, made orthogonal by Löwdin's method, and our own script averages over energy, so counts and shares are approximate.", "A shell's centre is the mean energy of the middle 80% of its filled states, over all its element's atoms, and its marks are the means around their 10% and 90% points. Its count includes its share of the bonds, so a formally empty shell has one too.", "What a shell has below the lowest energy that is counted, as in the 2s bands of N, O and F, is left out, so its count can be short.", "Energies are from the valence-band top, and states are counted down to −12 eV, or −17 for Bi 6s. A shell may have gaps between its marks, so its centre is a mean and needn't be a level. Weight in a distant band can pull a mark far out, and the centre too.", "The U lowers the filled states of the shell that it acts on and raises the empty ones, so these figures depend on its size.", "The shares of the highest filled and the lowest empty state are means over any states that are degenerate with them. Those within 0.3 eV can differ, since a flatter band nearby can outweigh that state.", "The rest of the states lies in shells that aren't named, such as most elements' outer s, or in no orbital, as between the atoms. Most metals' empty p shells aren't projected on, so their neighbours' counts and shares take in part of that weight.", "These states are calculated without spin–orbit coupling, which would split Bi 6p.", "The remaining notes are on the crystal's structure and ground state.", "In our tests on oxides, the gap in r²SCAN with a U missed measured ones by 0.5 eV on average, and was about as often too wide as too narrow.", "r²SCAN+U can choose the wrong magnetic order, or give one to a crystal that really has none.", "With a U, an order of the d orbitals can distort a crystal far more than it really does."], "caution": "The crystal's structure or ground state is in some doubt; see the notes after the results.", "values": {"filled_shells": {"Bi 6s": {"electrons_per_atom": 1.9, "centre_eV": -8.74, "lower_mark_eV": -10.4, "upper_mark_eV": -1.4}, "Bi 6p": {"electrons_per_atom": 1.2, "centre_eV": -4.63, "lower_mark_eV": -6.7, "upper_mark_eV": -2.2}, "Mn 3d": {"electrons_per_atom": 4.9, "centre_eV": -3.73, "lower_mark_eV": -6.5, "upper_mark_eV": -1.2}, "B 2p": {"electrons_per_atom": 1.0, "centre_eV": -5.48, "lower_mark_eV": -7.0, "upper_mark_eV": -2.8}, "O 2p": {"electrons_per_atom": 5.0, "centre_eV": -3.89, "lower_mark_eV": -7.1, "upper_mark_eV": -1.4}}, "shares_within_0.3_eV_of_the_valence_band_top_percent": {"O 2p": 58, "Mn 3d": 35, "Bi 6s": 2, "B 2p": 1, "Bi 6p": 1, "the rest": 4}, "shares_within_0.3_eV_of_the_conduction_band_bottom_percent": {"Mn 3d": 58, "O 2p": 32, "B 2p": 2, "Bi 6p": 1, "the rest": 8}, "shares_of_the_highest_filled_state_percent": {"O 2p": 63, "Mn 3d": 30, "Bi 6s": 3, "B 2p": 1, "the rest": 3}, "shares_of_the_lowest_empty_state_percent": {"Mn 3d": 62, "O 2p": 27, "B 2p": 1, "Bi 6p": 1, "the rest": 9}, "other_spins_edge_below_the_valence_band_top_eV": 0.07, "other_spins_edge_above_the_conduction_band_bottom_eV": 0.01, "top_and_bottom_have_opposite_spins": false}, "structure": {"cell": {"a": 7.41, "b": 9.269, "c": 6.497, "beta": 113.15}, "sites": [["Bi", "2a", 0, 0, 0], ["Mn", "2a", 0, 0.4293, 0], ["Mn", "4c", 0.2195, 0.7622, 0.541], ["B", "2b", 0, 0.043, 0.5], ["B", "2b", 0, 0.4779, 0.5], ["B", "4c", 0.2174, 0.7169, 0.0546], ["O", "2b", 0, 0.6291, 0.5], ["O", "2b", 0, 0.8941, 0.5], ["O", "4c", 0.0871, 0.4104, 0.3761], ["O", "4c", 0.092, 0.1101, 0.381], ["O", "4c", 0.161, 0.7973, 0.195], ["O", "4c", 0.1959, 0.2787, 0.0762], ["O", "4c", 0.2, 0.5683, 0.038]], "relaxed_in": "r²SCAN+U (U = 1.7 eV on Mn)", "starting_structure": "a calculated one from the Alexandria database"}, "ground_state": {"method": "r²SCAN+U", "program": "our DFT code", "energy_above_hull_meV_per_atom": 24, "magnetic_order": "ferrimagnetic", "kind_of_order_is_decided_in_this_method": false}, "notes_on_the_results": {"notes": ["The remaining notes are on the crystal's structure and ground state.", "The crystal's relaxation began in space group R32 with 20 atoms in the primitive cell, and didn't keep that symmetry.", "The magnetic order is undecided, since most of the net moment is that of Mn spins, alone or in chains or layers, on which the other spins' couplings largely cancel, and no order was obtained that differs only in that these alternate.", "Against the structure on which the magnetic orders were first compared, the lowest one's relaxation strains the crystal by up to 6.3% and shifts atoms by up to 0.14 Å.", "The electrons with a U may settle in several states, and this is the lowest that a search found in this cell."]}, "run_times": {"this_property": ["Our DFT code, r²SCAN+U single point with density of states (40 atoms, 75 k-points, 500-point k-mesh for the density of states, spin-polarised): 12 min on 16 vCPUs (AMD EPYC)."]}}